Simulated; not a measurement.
{"formula": "Hf3N4", "space_group": "I-43d", "property": "point defect", "of": {"defect": "interstitial N"}, "method": {"name": "r²SCAN supercell at one k-point, searched from several starting structures in PBEsol, corrected for its size, and set against HSE06's band edges", "program": "VASP 6.6.1, with our DFT code for the band edges and the permittivity, and pydefect 0.10.1 for the correction", "known_error": "This sort of defect wasn't checked systematically, but donors' levels deeper than 0.1 eV were 0.4 eV from measured ones on average, and anion vacancies' 0.6 eV; formation energies were 0.5 eV off for Schottky and Frenkel pairs, nearly all in halides, and a like calculation of neutral oxygen vacancies was 0.8 eV off."}, "notes": ["The remaining notes are on the crystal's structure and ground state.", "The measured crystal that matches it was made under high pressure, and may be only metastable at normal pressure.", "A real form can lie above another if it is made at high pressure or temperature. DFT can also misrank two forms, as r²SCAN puts rutile above anatase, and hcp Co above bcc.", "The gap in r²SCAN is typically 20 to 30% too narrow, by our tests.", "With spin–orbit coupling a gap in r²SCAN is usually too narrow, so it needn't be nearer the real one than the gap without."], "caution": "Some of these results are doubtful; see the notes after them.", "values": {"host_band_gap_eV": 1.95, "stable_charges": null, "transition_levels": [{"charges": "+1/0", "above_valence_band_eV": 0.55, "below_conduction_band_eV": 1.4}, {"charges": "0/-1", "above_valence_band_eV": 0.65, "below_conduction_band_eV": 1.3}], "formation_energy_with_fermi_level_at_valence_band_top_eV": {"+1": 3.47, "0": 4.02, "-1": 4.67}, "formation_energy_with_fermi_level_in_mid_gap_eV": 3.7, "growth_for_these_energies": {"chemical_potentials_from_elements_at_0_K_eV": {"N": 0.0}, "in_equilibrium_with": ["solid Hf₄N₅ from Alexandria"]}, "unpaired_electrons": {"+1": 0, "0": 1, "-1": 0}, "capture_of_a_carrier": {"charge_before": 0, "captures": "electron", "zero_phonon_line_eV": 1.3, "relaxation_energy_eV": 0.57, "mean_phonon_energy_meV": 82, "huang_rhys_factor": 7.0, "classical_barrier_to_nonradiative_capture_eV": 0.24, "emission_peak_if_radiative_eV": 0.73, "emission_width_at_300_K_eV": 0.53}}, "structure": {"cell": {"a": 6.708}, "sites": [["Hf", "12a", 0.375, 0, 0.25], ["N", "16c", 0.0649, 0.0649, 0.0649]], "relaxed_in": "r²SCAN", "starting_structure": "a measured one from the Crystallography Open Database"}, "ground_state": {"method": "r²SCAN", "program": "our DFT code", "energy_above_hull_meV_per_atom": 87, "magnetic_order": "none"}, "notes_on_the_results": {"notes": ["Charges from +1 to −3 were calculated, in a supercell of 56 atoms whose images lie 9.5 Å apart. There, at one mean-value k-point, away from Γ, VASP relaxed 16 defect structures with PBEsol, and then, with r²SCAN, the best at each charge that the defect held. A relaxation stops, often at its first step in the second functional, once it is predicted to gain under 4 meV more in the first or 8 meV in the second, and that gain is counted. One that runs out of steps may have up to 50 meV left. The size correction (after Kumagai and Oba) uses a static permittivity of 41.", "Aligned by the mean electrostatic potential, HSE06's valence-band top lies 0.41 eV below r²SCAN's, and its conduction-band bottom 0.18 eV above r²SCAN's, whose gap is 1.36 eV with the supercell's settings. These values leave out spin–orbit coupling, which narrows the ground state's gap by 0.11 eV. Unless it is said below, a deep level stays put while those edges move, so its depth changes by that edge's shift.", "At a charge of −1, it has 1 N at 1.39 Å. At a charge of 0, with one unpaired electron and 47% of the atoms' spin on two N, it has 1 N at 1.33 Å. At a charge of +1, it has 1 N at 1.28 Å.", "By these energies the crystal can't form from N₂ at 1000 K and 1 bar (−1.03 eV for N), so the growth that needs the least of that gas is taken, whether or not it is the best.", "At a charge of 0 the defect can capture an electron from the conduction-band bottom, which frees 1.30 eV. The atoms then move, by 1.8 amu^½ Å in mass-weighted distance, and give 0.57 eV to phonons, so the emission peaks at 0.73 eV. Of that relaxation, 0.16 eV is the correction for the cell's size, mostly for the ions' polarisation beyond it. The motion and its forces are only those within the cell. By the forces that set off that motion, the phonons' mean energy is 82 meV, and so the Huang–Rhys factor is 7.0. That makes the band 0.51 eV wide at half its height in the cold, and 0.53 eV at 300 K. The two states' parabolas cross 0.24 eV up, which is the classical barrier to capture without light. Any error in HSE06's gap passes into these energies. Stiff modes rule the phonons' mean energy, so the Huang–Rhys factor is a lower bound. In our tests in GaN, this method's emission peaks were 0.15 to 0.9 eV too low.", "A separate search, for the crystal's doping limits, found this defect lower, with a formation energy at the valence-band top of 2.93 eV at a charge of +3. So which charges are stable isn't settled, nor is any level or energy that this undercuts.", "These numbers aren't settled, and are only for information. The charges that came out stable are +1, 0 and −1.", "With the Fermi level at the valence-band top, the formation energy is 9.70 eV at a charge of −2 and 11.56 eV at −3. By these runs those charges are never stable, and in a larger cell the defect may not keep them.", "The charge 0 is stable by only 0.05 eV, which is within this method's error, so it may not be stable at all. Each charge's spin was chosen in PBEsol, at a k-point that splits degenerate levels, so a higher one may be the true one. Only the nearest neighbours are listed, so longer bonds may be left out.", "The remaining notes are on the crystal's structure and ground state.", "The crystal lies 87 meV per atom above another structure of this formula, one from OQMD in space group C2/m."]}, "run_times": {"this_property": ["Our DFT code, HSE06 single point with band energies (14 atoms, 5×5×5 k-mesh, bands at 1 k-point): 54 s on 16 vCPUs (AMD EPYC).", "Our DFT code, r²SCAN single point with band energies (14 atoms, 5×5×5 k-mesh, bands at 4 k-points): 10 s on 4 vCPUs (AMD EPYC).", "Our DFT code, r²SCAN DFPT Γ-point phonons, permittivity and Born charges with their ground state (14 atoms, 6×6×6 k-mesh, further k-points of its own for the field's response): 65 s on 16 vCPUs (AMD EPYC).", "pydefect, finite-size charge corrections, 22 runs: 2 to 4 s each on 4 vCPUs (AMD EPYC), summing to 52 s.", "Its runs, timed or not, include those on the perfect crystal, and any on an element, but not those behind its hull of competing phases."]}}